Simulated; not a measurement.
{"formula": "Y4GeSb2As", "space_group": "P2/m", "property": "relaxed structure and formation energy", "method": {"name": "r²SCAN+rVV10", "program": "dft"}, "notes": ["A learned potential took the relaxation's first steps, and DFT finished it. No distortion of lower symmetry was looked for, except any that an order of spins or orbitals brings, so the crystal may be unstable against one.", "The values with spin–orbit coupling rest on a further run, with no atom moved. All the others leave it out.", "The hull is built from a list of measured and predicted phases of these elements, in the same method. Most of those were relaxed by a learned potential and then loosely by DFT, which in a few left the potential's cell as it was.", "In our tests the cohesive energies of 22 transition metals missed by 0.4 eV per atom on average, and a compound carries its elements' errors in proportion.", "The states at the Fermi level are averaged over about 0.1 eV.", "A label such as Y1 counts that element's sites, in the structure's order.", "Our list of phases has no other structure of this formula, so none was compared."], "structure": {"cell": {"a": 7.344, "b": 4.216, "c": 7.405, "beta": 109.18}, "sites": [["Y", "2m", 0.2561, 0, 0.7691], ["Y", "2n", 0.2449, 0.5, 0.2323], ["Ge", "1a", 0, 0, 0], ["Sb", "1f", 0, 0.5, 0.5], ["Sb", "1g", 0.5, 0, 0.5], ["As", "1e", 0.5, 0.5, 0]], "relaxed_in": "r²SCAN+rVV10", "before_relaxation": {"source": "a calculated one from the Alexandria database", "space_group": "P2/m", "cell": {"a": 7.377, "b": 4.232, "c": 7.445, "beta": 109.09}, "sites": [["Y", "2m", 0.2566, 0, 0.7696], ["Y", "2n", 0.2448, 0.5, 0.2322], ["Ge", "1a", 0, 0, 0], ["Sb", "1f", 0, 0.5, 0.5], ["Sb", "1g", 0.5, 0, 0.5], ["As", "1e", 0.5, 0.5, 0]]}}, "values": {"formation_energy_eV_per_atom": -1.342, "energy_above_hull_meV_per_atom": 70, "cohesive_energy_eV_per_atom": 5.1, "band_gap_eV": 0.0, "states_at_fermi_level_per_eV_per_atom": 0.33, "unenhanced_sommerfeld_coefficient_mJ_per_K2_per_mol_of_atoms": 0.79, "density_g_per_cm3": 5.73, "volume_Å3_per_atom": 27.07, "magnetic_order": "none", "formation_energy_with_spin_orbit_eV_per_atom": -1.346, "band_gap_with_spin_orbit_eV": 0.0, "states_at_fermi_level_with_spin_orbit_per_eV_per_atom": 0.35, "dimensions_of_bonding": 3, "is_polar": false, "nearest_neighbours_Å": {"Y–As": 2.93, "Y–Ge": 2.93, "Y–Sb": 3.07}, "neighbours": {"Y1": "2 As at 2.93 Å, 1 Ge at 2.93 Å and 3 Sb (2 at 3.08 and 1 at 3.09 Å)", "Y2": "1 As at 2.93 Å, 2 Ge at 2.93 Å and 3 Sb (2 at 3.07 and 1 at 3.08 Å)", "Ge": "6 Y at 2.93 Å [octahedron]", "Sb1": "6 Y at 3.08 Å [octahedron, angles 86 to 94°]", "Sb2": "6 Y (4 at 3.07 and 2 at 3.09 Å) [octahedron, angles 87 to 93°]", "As": "6 Y at 2.93 Å [AsY₆ octahedron]"}, "lowest_mixture_of_other_formulas": [{"formula": "YSb", "space_group": "Fm-3m", "share_of_atoms": 0.5, "formation_energy_eV_per_atom": -1.405, "structure_is_from": "the Materials Project"}, {"formula": "YAs", "space_group": "Fm-3m", "share_of_atoms": 0.25, "formation_energy_eV_per_atom": -1.831, "structure_is_from": "the Materials Project"}, {"formula": "YGe", "space_group": "Cmcm", "share_of_atoms": 0.25, "formation_energy_eV_per_atom": -1.006, "structure_is_from": "the Materials Project"}], "energy_above_that_mixture_meV_per_atom": 70}, "notes_on_the_results": {"notes": ["The formation energy is relative to hcp Y (ferromagnetic in r²SCAN+rVV10, unlike the real metal; the moments lower that metal by about 40 meV per Y atom), diamond Ge, rhombohedral Sb and grey As.", "No lower state came from starting with parallel or opposed spins."], "on_the_method": {"known_error": "On compounds with a large volume per atom in our tests, it missed measured formation enthalpies by 0.06 eV per atom and volumes by 1.7% on average. Its competing phases and elements may have used any of our builds. Put on one zero, their energies agreed within 0.13 meV per atom in nine of ten, but about one magnetic run in fifty ended in another state."}}, "run_times": {"relaxation_and_ground_state": ["The learned potential PET-MAD, first guess at the structure, which DFT may not use (8 atoms): 16 s on 4 vCPUs (AMD EPYC).", "r²SCAN+rVV10 single point, 3 runs (8 atoms): from 12 s (144 k-points, light settings) to 14 s (48 k-points, spin-polarised) on 4 vCPUs (AMD EPYC), summing to 38 s.", "r²SCAN+rVV10 single point, 8 runs: from 7 s (8 atoms, 144 k-points, spin-polarised, light settings) to 15 s (16 atoms, 80 k-points, spin-polarised, light settings) on 16 vCPUs (AMD EPYC), summing to 88 s.", "r²SCAN+rVV10 relaxation (8 atoms, 168 k-points, 4 steps): 12 s on 16 vCPUs (AMD EPYC).", "r²SCAN+rVV10 single point with band energies (8 atoms, 224 k-points, bands at 299 k-points): 12 s on 16 vCPUs (Intel Xeon).", "r²SCAN+rVV10 single point with density of states (8 atoms, 96 k-points, 768-point k-mesh for the density of states): 9 s on 16 vCPUs (Intel Xeon).", "r²SCAN+rVV10+SOC single point with density of states (8 atoms, 96 k-points, 768-point k-mesh for the density of states): 28 s on 16 vCPUs (AMD EPYC).", "Together these used 43 vCPU-minutes."]}}